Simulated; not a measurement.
{"series": "Core levels of the products of the adsorption of compounds of Mo on bare Ni(111)", "what_changes": "the ligands", "about": "These values are gathered from the members' own records, and the series may have further members that aren't given here. A pair of members is compared in the methods that have both. The methods disagree on it if two put it in opposite orders, each by more than any stated margin, and it's otherwise too close to tell if one is within that margin. Signs are counted likewise. A percentage is null where the mean size is within the margin. Agreement between methods doesn't show that they're right.", "quantities": [{"quantity": "Mo 3d5/2 binding energy from the Fermi level, in eV", "methods_and_checks": ["Plane-wave PAW DFT in VASP 6.6.1, as the difference of total energies with and without a core hole, corrected on a surface for the hole's periodic images. Each functional takes the same structure, which r²SCAN+rVV10 in our DFT code relaxed, mostly from a learned potential's proposal. Each element's binding energies are tied to one measured line, so the functionals' agreement on their size shows little, and it's their changes between members that test them. The runs have a frozen core, and on our test molecules r²SCAN's 2p shifts of Al, Si, P and S were on average 6 to 7% larger than all-electron PySCF's, by up to 0.6 eV, and some metals' were off by as large a share or more. A small shift whose initial- and final-state parts nearly cancel can be off by a larger one. A member with unlike atoms of an element gives the sort that its note names. Unless the quantity names an element, that atom can be of another element from one member to the next, as the one that binds comes first. Outside metals each face has its own zero, its vacuum level, so a change of binding energy between faces includes that of their potentials, and spectra wouldn't show it as it stands. Members can differ in their site and coverage, and their own records have the known errors."], "members": [{"member": "MoO2Cl2", "note": "3d5/2 of Mo in ClMoO2, bonded to 2 O and Cl, and to Ni of the surface; its sort is unchecked against measurements", "r²SCAN": 229.42, "RPBE": 229.3, "PBEsol": 229.27}, {"member": "Mo(CO)6", "note": "", "r²SCAN": 227.7, "RPBE": 227.65, "PBEsol": 227.61}], "agreement": {"margin": 0.1, "all methods": {"on_each_member's_sign": {"agree": 2, "disagree": 0}, "on_each_pair's_order": {"agree": 1, "disagree": 0}}, "RPBE against r²SCAN": {"on_each_member's_sign": {"agree": 2, "disagree": 0}, "on_each_pair's_order": {"agree": 1, "disagree": 0}, "mean_difference": -0.085, "mean_absolute_difference_as_percent_of_the_mean_size": 0.0, "mean_absolute_difference_in_changes_between_members_as_percent_of_their_mean_size": 4.1}, "PBEsol against r²SCAN": {"on_each_member's_sign": {"agree": 2, "disagree": 0}, "on_each_pair's_order": {"agree": 1, "disagree": 0}, "mean_difference": -0.12, "mean_absolute_difference_as_percent_of_the_mean_size": 0.1, "mean_absolute_difference_in_changes_between_members_as_percent_of_their_mean_size": 3.5}}}, {"quantity": "shift of the named atom's line from the free molecule's, in eV", "methods_and_checks": ["Plane-wave PAW DFT in VASP 6.6.1, as the difference of total energies with and without a core hole, corrected on a surface for the hole's periodic images. Each functional takes the same structure, which r²SCAN+rVV10 in our DFT code relaxed, mostly from a learned potential's proposal. Each element's binding energies are tied to one measured line, so the functionals' agreement on their size shows little, and it's their changes between members that test them. The runs have a frozen core, and on our test molecules r²SCAN's 2p shifts of Al, Si, P and S were on average 6 to 7% larger than all-electron PySCF's, by up to 0.6 eV, and some metals' were off by as large a share or more. A small shift whose initial- and final-state parts nearly cancel can be off by a larger one. A member with unlike atoms of an element gives the sort that its note names. Unless the quantity names an element, that atom can be of another element from one member to the next, as the one that binds comes first. Outside metals each face has its own zero, its vacuum level, so a change of binding energy between faces includes that of their potentials, and spectra wouldn't show it as it stands. Members can differ in their site and coverage, and their own records have the known errors."], "members": [{"member": "MoO2Cl2", "note": "3d5/2 of Mo in ClMoO2, bonded to 2 O and Cl, and to Ni of the surface; counted from free MoO2Cl2's Mo bonded to 2 O and 2 Cl; its sort is unchecked against measurements", "r²SCAN": -5.26, "RPBE": -4.95, "PBEsol": -4.55}, {"member": "Mo(CO)6", "note": "", "r²SCAN": -2.21, "RPBE": -2.15, "PBEsol": -1.86}], "agreement": {"margin": 0.1, "all methods": {"on_each_member's_sign": {"agree": 2, "disagree": 0}, "on_each_pair's_order": {"agree": 1, "disagree": 0}}, "RPBE against r²SCAN": {"on_each_member's_sign": {"agree": 2, "disagree": 0}, "on_each_pair's_order": {"agree": 1, "disagree": 0}, "mean_difference": 0.185, "mean_absolute_difference_as_percent_of_the_mean_size": 5.0, "mean_absolute_difference_in_changes_between_members_as_percent_of_their_mean_size": 8.2}, "PBEsol against r²SCAN": {"on_each_member's_sign": {"agree": 2, "disagree": 0}, "on_each_pair's_order": {"agree": 1, "disagree": 0}, "mean_difference": 0.53, "mean_absolute_difference_as_percent_of_the_mean_size": 14.2, "mean_absolute_difference_in_changes_between_members_as_percent_of_their_mean_size": 11.8}}}, {"quantity": "O 1s binding energy from the Fermi level, in eV", "methods_and_checks": ["Plane-wave PAW DFT in VASP 6.6.1, as the difference of total energies with and without a core hole, corrected on a surface for the hole's periodic images. Each functional takes the same structure, which r²SCAN+rVV10 in our DFT code relaxed, mostly from a learned potential's proposal. Each element's binding energies are tied to one measured line, so the functionals' agreement on their size shows little, and it's their changes between members that test them. The runs have a frozen core, and on our test molecules r²SCAN's 2p shifts of Al, Si, P and S were on average 6 to 7% larger than all-electron PySCF's, by up to 0.6 eV, and some metals' were off by as large a share or more. A small shift whose initial- and final-state parts nearly cancel can be off by a larger one. A member with unlike atoms of an element gives the sort that its note names. Unless the quantity names an element, that atom can be of another element from one member to the next, as the one that binds comes first. Outside metals each face has its own zero, its vacuum level, so a change of binding energy between faces includes that of their potentials, and spectra wouldn't show it as it stands. Members can differ in their site and coverage, and their own records have the known errors."], "members": [{"member": "MoO2Cl2", "note": "1s of O in ClMoO2, bonded to Mo, and to 2 Ni of the surface; its sort is unchecked against measurements", "r²SCAN": 530.26, "RPBE": 530.32, "PBEsol": 530.5}, {"member": "Mo(CO)6", "note": "", "r²SCAN": 530.97, "RPBE": 530.93, "PBEsol": 531.04}], "agreement": {"margin": 0.1, "all methods": {"on_each_member's_sign": {"agree": 2, "disagree": 0}, "on_each_pair's_order": {"agree": 1, "disagree": 0}}, "RPBE against r²SCAN": {"on_each_member's_sign": {"agree": 2, "disagree": 0}, "on_each_pair's_order": {"agree": 1, "disagree": 0}, "mean_difference": 0.01, "mean_absolute_difference_as_percent_of_the_mean_size": 0.0, "mean_absolute_difference_in_changes_between_members_as_percent_of_their_mean_size": 14.1}, "PBEsol against r²SCAN": {"on_each_member's_sign": {"agree": 2, "disagree": 0}, "on_each_pair's_order": {"agree": 1, "disagree": 0}, "mean_difference": 0.155, "mean_absolute_difference_as_percent_of_the_mean_size": 0.0, "mean_absolute_difference_in_changes_between_members_as_percent_of_their_mean_size": 23.9}}}, {"quantity": "shift from the substrate's own line, of a surface atom that the species has changed, in eV", "methods_and_checks": ["Plane-wave PAW DFT in VASP 6.6.1, as the difference of total energies with and without a core hole, corrected on a surface for the hole's periodic images. Each functional takes the same structure, which r²SCAN+rVV10 in our DFT code relaxed, mostly from a learned potential's proposal. Each element's binding energies are tied to one measured line, so the functionals' agreement on their size shows little, and it's their changes between members that test them. The runs have a frozen core, and on our test molecules r²SCAN's 2p shifts of Al, Si, P and S were on average 6 to 7% larger than all-electron PySCF's, by up to 0.6 eV, and some metals' were off by as large a share or more. A small shift whose initial- and final-state parts nearly cancel can be off by a larger one. A member with unlike atoms of an element gives the sort that its note names. Unless the quantity names an element, that atom can be of another element from one member to the next, as the one that binds comes first. Outside metals each face has its own zero, its vacuum level, so a change of binding energy between faces includes that of their potentials, and spectra wouldn't show it as it stands. Members can differ in their site and coverage, and their own records have the known errors."], "members": [{"member": "MoO2Cl2", "note": "2p3/2 of surface Ni bonded to 9 Ni, and to O of the species; its own record has a doubt; its sort is unchecked against measurements", "r²SCAN": -0.16, "RPBE": -0.17, "PBEsol": -0.17}, {"member": "Mo(CO)6", "note": "2p3/2 of surface Ni bonded to 9 Ni, and to C of the species; its own record has a doubt; its sort is unchecked against measurements", "r²SCAN": 0.07, "RPBE": 0.08, "PBEsol": 0.07}], "agreement": {"margin": 0.1, "all methods": {"on_each_member's_sign": {"agree": 1, "disagree": 0, "too_close_to_tell": 1}, "on_each_pair's_order": {"agree": 1, "disagree": 0}}, "RPBE against r²SCAN": {"on_each_member's_sign": {"agree": 1, "disagree": 0, "too_close_to_tell": 1}, "on_each_pair's_order": {"agree": 1, "disagree": 0}, "mean_difference": 0.0, "mean_absolute_difference_as_percent_of_the_mean_size": 8.7, "mean_absolute_difference_in_changes_between_members_as_percent_of_their_mean_size": 8.7}, "PBEsol against r²SCAN": {"on_each_member's_sign": {"agree": 1, "disagree": 0, "too_close_to_tell": 1}, "on_each_pair's_order": {"agree": 1, "disagree": 0}, "mean_difference": -0.005, "mean_absolute_difference_as_percent_of_the_mean_size": 4.3, "mean_absolute_difference_in_changes_between_members_as_percent_of_their_mean_size": 4.3}}}]}